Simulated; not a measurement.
{"formula": "NaTlB2Cl8", "space_group": "R-3", "property": "Bader charges", "method": {"name": "r²SCAN+rVV10, with Bader's analysis of the density", "program": "our DFT code", "known_error": "In our tests on over 100 crystals, our DFT code's and VASP's mean charges of an element differed by 0.01 e in the median, and by about 0.3 e at most, in perchlorates, where our DFT code's match a calculation with all the electrons."}, "notes": ["A Bader charge is not an oxidation state: in a salt it's usually smaller, and in an alloy it also counts how the atoms share the space.", "Our own script averages the atoms' charges, and gives any maximum of the density on a bond between two like atoms of a non-metal or metalloid to those atoms.", "The values leave out spin–orbit coupling.", "The remaining notes are on the crystal's structure and ground state.", "Without spin–orbit coupling, the gap in r²SCAN+rVV10 of a halide of Tl or Pb is typically about 10% too narrow.", "With spin–orbit coupling a gap in r²SCAN+rVV10 is usually too narrow, so it needn't be nearer the real one than the gap without."], "structure": {"cell": {"a": 6.024, "c": 26.328}, "sites": [["Na", "3a", 0, 0, 0], ["Tl", "3b", 0, 0, 0.5], ["B", "6c", 0, 0, 0.2462], ["Cl", "6c", 0, 0, 0.176], ["Cl", "18f", 0.0266, 0.3045, 0.2696]], "relaxed_in": "r²SCAN+rVV10", "starting_structure": "a calculated one from the Alexandria database"}, "values": {"mean_charges_e": {"Na": 0.89, "Tl": 0.81, "B": 2.05, "Cl": -0.72}, "mean_basin_volumes_Å3": {"Na": 9.6, "Tl": 29.5, "B": 2.5, "Cl": 29.0}}, "ground_state": {"method": "r²SCAN+rVV10", "program": "our DFT code", "energy_above_hull_meV_per_atom": 0, "magnetic_order": "none"}, "run_times": {"this_property": ["Our DFT code, r²SCAN+rVV10 single point with Bader charges (12 atoms, 196 k-points): 18 s on 16 vCPUs (Intel Xeon)."]}}